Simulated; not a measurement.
{"material": "amorphous SiO₂/largely crystalline HfO₂ with an oxide layer of 75% La and 25% Rb", "family": "dipole layers between amorphous silica and largely crystalline hafnia", "design": {"dopant": "Rb", "codopant": "La", "share": 75}, "added_cations_1e14_per_cm2": {"La": 5.44, "Rb": 1.81}, "method": "Learned potentials made this structure. NEP89 quenched the two films, and PET-MAD relaxed them, and then, with every mass set to 25 u, melted the middle of the stack at 5000 K, held it at 3200 K for 4.5 ps, cooled it to 1400 K in 9 ps and then to 100 K, and relaxed it. r²SCAN at 500 eV (PAW, Γ point, dipole correction) then relaxed it for up to 12 steps, towards 0.12 eV/Å. Atoms tagged 0 stayed where the potentials put them, and those tagged 2 moved as one body. The undoped stacks' and crystalline oxides' values were calculated beforehand in the DFT code, with the same PAW files. A threshold shift is the vacuum step of a blank, which is the same stack with a layer of HfO₂, less this stack's.", "check_against_measurements": "This method missed its check: for six elements, differences between mean shifts were 0.32 V off, where 0.25 was allowed and predicting no change gives 0.44. That supports a large change's direction, and not its size. The other quantities are unchecked. No measured shift was compared for Rb.", "limits": "There is no silicon channel, gate metal or fixed charge, and the layer was put at the interface by hand. The potentials have no explicit long-range electrostatics. PET-MAD's energies favour large dipoles more than r²SCAN's do, so it probably exaggerates differences between layers. The slab's free faces can set its gap. The melt's height is fixed by an assumed volume for each oxide, which the added thickness mostly repeats.", "note": "This is one small glass. Its step scatters from glass to glass by 0.6 to 1.2 V, depending on the layer, so only the mean of many is a prediction. A state's shares are as the DFT code divides it among the atoms, and another division would give other shares.", "zero_of_the_shifts": "The blank only adds HfO₂ to HfO₂, which should shift nothing, yet its vacuum step lies 0.26 ± 0.05 V from that of the stack with no layer, for an unknown cause. So the zero of these shifts is unsure by about that much, and those from the blank were mostly more negative than the measured ones.", "threshold_shift_of_all_cells_V": {"mean": -1.153, "standard_error": 0.085, "cells": 126, "mean_from_the_stack_with_no_layer": -0.885}, "r2SCAN": {"vacuum_step_hafnia_less_silica_eV": -0.964, "slab_gap_eV": 3.304, "highest_filled_state_shares": {"O": 0.94, "Si": 0.0, "Hf": 0.05, "La": 0.01, "Rb": 0.0}, "lowest_empty_state_shares": {"O": 0.4, "Si": 0.0, "Hf": 0.47, "La": 0.13, "Rb": 0.0}, "threshold_shift_V": -0.894, "largest_force_left_eV_per_angstrom": 0.083, "dopants": {"La": {"effective_coordination_number": 4.86, "oxygen_bond_angstrom": 2.387, "share_of_its_oxygens_on_Si": 0.48, "share_of_its_oxygens_on_Hf": 0.48}, "Rb": {"effective_coordination_number": 7.42, "oxygen_bond_angstrom": 3.031, "share_of_its_oxygens_on_Si": 0.67, "share_of_its_oxygens_on_Hf": 0.33}}, "Si_O_Si_bridges": 42, "oxygens_on_one_Si": 12, "O_O_bonds": 0}, "structure_from_the_learned_potentials": {"cell_angstrom": [10.5, 10.5, 30.0], "elements": "O O Si O Si O O O O O Si Si O O O O O O O Si O O Si O O O O O Si O O O O Si O Si O Si O O Si O O O Si O O O Si O Si Si Si Si Si O O O O O O O O O Si Si Si Si O Si O Si Hf O O O Hf Hf O O O O O O Hf Hf O O O O O O O O O O O O O O O Hf Hf O O Hf Hf O O Hf Hf O O O Hf O O Hf Hf Hf O Hf O O O O O Hf O O Hf Hf O Hf O O O O Hf Hf O O Hf Hf O O O O O O O La La La La O La La O Rb Rb O", "tags": "000100110111100000111011001101010000010101100100101111111100111110000000112212212121222121111221222222112111122221221122112121122211211112121112111111111111111111", "positions_angstrom": [[3.497, 2.172, 6.517], [4.709, 10.22, 8.844], [0.591, 2.062, 8.879], [6.203, 0.138, 11.28], [2.102, 1.363, 6.527], [1.678, 7.81, 5.419], [0.872, 2.01, 10.418], [4.637, 4.888, 13.146], [9.574, 1.588, 8.535], [8.623, 0.705, 10.845], [6.026, 3.396, 9.414], [10.397, 5.315, 11.948], [5.362, 3.843, 10.804], [1.025, 2.388, 5.862], [9.637, 4.157, 6.61], [4.038, 8.484, 6.071], [7.383, 0.137, 8.486], [5.687, 0.768, 6.677], [8.394, 7.446, 10.556], [4.979, 5.196, 11.624], [0.338, 4.807, 16.221], [10.448, 8.305, 9.152], [4.852, 10.133, 10.559], [7.391, 2.57, 9.53], [1.365, 6.654, 7.8], [8.922, 6.267, 8.23], [10.467, 5.868, 10.382], [2.312, 7.916, 10.088], [2.509, 8.99, 6.177], [9.197, 8.407, 15.315], [2.26, 10.498, 5.652], [3.623, 0.303, 11.428], [4.19, 7.248, 8.448], [8.236, 1.189, 9.354], [9.948, 6.637, 5.884], [6.011, 10.142, 7.818], [7.526, 5.428, 6.19], [3.861, 7.43, 10.021], [5.747, 3.474, 6.592], [5.96, 7.805, 18.685], [4.978, 2.168, 7.131], [0.829, 6.16, 12.894], [0.208, 3.712, 12.198], [4.911, 2.234, 8.774], [9.001, 5.64, 6.739], [8.151, 5.826, 14.951], [5.216, 6.1, 6.552], [1.629, 1.094, 8.076], [1.157, 2.454, 11.917], [0.963, 3.523, 8.239], [7.815, 6.699, 11.877], [9.562, 6.939, 9.533], [7.979, 7.458, 14.759], [2.961, 1.13, 12.672], [0.372, 3.213, 16.134], [3.885, 6.026, 10.792], [6.368, 6.057, 11.656], [2.76, 2.73, 12.212], [6.573, 4.87, 8.645], [2.074, 9.091, 7.73], [7.156, 2.247, 12.627], [7.834, 7.696, 13.121], [1.263, 0.961, 12.674], [3.497, 0.884, 14.157], [7.532, 0.77, 12.116], [6.244, 4.941, 7.038], [4.938, 7.596, 7.08], [1.471, 7.997, 8.725], [6.199, 8.6, 7.352], [1.042, 6.544, 6.201], [1.518, 5.007, 5.917], [0.704, 3.779, 6.636], [9.902, 8.874, 20.494], [2.416, 1.96, 19.689], [6.349, 6.363, 22.766], [9.849, 3.84, 22.576], [6.471, 3.761, 20.338], [8.099, 5.248, 23.058], [8.095, 9.127, 24.512], [8.128, 10.35, 20.875], [6.349, 3.838, 22.574], [8.222, 4.943, 20.76], [2.849, 6.362, 22.767], [9.927, 2.112, 19.184], [4.598, 5.248, 23.058], [1.097, 0.0, 23.044], [8.102, 6.688, 24.578], [4.775, 2.587, 20.289], [9.848, 1.119, 22.758], [1.088, 10.229, 20.912], [3.085, 7.428, 18.814], [8.184, 0.28, 17.18], [3.44, 4.649, 18.619], [4.596, 9.128, 24.516], [4.599, 6.687, 24.581], [1.045, 4.489, 20.668], [6.346, 9.091, 22.562], [4.597, 3.874, 24.527], [9.849, 6.365, 22.756], [4.596, 1.432, 24.572], [9.849, 9.094, 22.56], [6.349, 7.837, 24.148], [4.689, 6.412, 19.333], [4.488, 10.234, 20.971], [2.849, 9.088, 22.562], [5.002, 3.543, 17.383], [9.657, 3.56, 20.599], [7.957, 2.433, 20.771], [6.202, 10.462, 19.082], [1.097, 5.248, 23.057], [9.849, 7.836, 24.143], [1.099, 3.874, 24.529], [1.098, 1.431, 24.574], [4.61, 7.729, 20.868], [2.849, 7.837, 24.149], [2.848, 1.115, 22.756], [3.621, 3.593, 15.908], [4.329, 0.871, 19.334], [9.848, 2.581, 24.156], [6.348, 2.581, 24.154], [1.419, 0.292, 16.596], [1.057, 0.805, 18.592], [8.097, 3.874, 24.53], [8.251, 0.014, 13.331], [2.847, 3.838, 22.573], [0.967, 7.656, 20.295], [1.264, 2.739, 14.838], [4.597, 10.499, 23.042], [1.094, 6.687, 24.578], [6.348, 1.115, 22.76], [8.037, 1.052, 19.095], [2.954, 3.733, 20.372], [8.098, 1.432, 24.576], [2.707, 8.732, 20.428], [10.003, 9.904, 18.775], [6.067, 4.97, 18.63], [8.126, 7.968, 20.145], [1.097, 9.127, 24.514], [2.742, 1.725, 15.898], [8.098, 0.002, 23.043], [2.491, 6.619, 16.009], [6.339, 3.88, 15.999], [6.333, 8.911, 20.442], [2.848, 2.581, 24.152], [4.258, 1.586, 17.375], [9.347, 2.689, 16.02], [4.774, 8.514, 10.78], [8.759, 5.394, 12.218], [6.808, 2.628, 18.526], [4.649, 5.028, 20.941], [1.284, 2.617, 17.366], [1.268, 6.282, 17.887], [9.412, 0.297, 15.32], [6.854, 4.08, 13.808], [8.319, 4.74, 17.042], [9.398, 6.492, 17.92], [2.4, 5.168, 14.467], [8.02, 8.36, 17.609], [6.721, 7.866, 15.677], [0.058, 8.982, 12.153], [4.148, 8.772, 16.333], [2.8, 10.07, 18.871]]}, "structure_after_r2SCAN": {"cell_angstrom": [10.5, 10.5, 30.0], "elements": "O O Si O Si O O O O O Si Si O O O O O O O Si O O Si O O O O O Si O O O O Si O Si O Si O O Si O O O Si O O O Si O Si Si Si Si Si O O O O O O O O O Si Si Si Si O Si O Si Hf O O O Hf Hf O O O O O O Hf Hf O O O O O O O O O O O O O O O Hf Hf O O Hf Hf O O Hf Hf O O O Hf O O Hf Hf Hf O Hf O O O O O Hf O O Hf Hf O Hf O O O O Hf Hf O O Hf Hf O O O O O O O La La La La O La La O Rb Rb O", "tags": "000100110111100000111011001101010000010101100100101111111100111110000000112212212121222121111221222222112111122221221122112121122211211112121112111111111111111111", "positions_angstrom": [[3.497, 2.172, 6.517], [4.709, 10.22, 8.844], [0.591, 2.062, 8.879], [6.203, 0.104, 11.27], [2.102, 1.363, 6.527], [1.678, 7.81, 5.419], [0.874, 2.005, 10.413], [4.64, 4.912, 13.11], [9.574, 1.588, 8.535], [8.622, 0.684, 10.833], [6.029, 3.389, 9.408], [10.394, 5.296, 11.92], [5.361, 3.827, 10.796], [1.025, 2.388, 5.862], [9.637, 4.157, 6.61], [4.038, 8.484, 6.071], [7.383, 0.137, 8.486], [5.687, 0.768, 6.677], [8.402, 7.447, 10.535], [4.971, 5.194, 11.583], [0.489, 4.696, 16.23], [10.448, 8.305, 9.152], [4.858, 10.103, 10.544], [7.395, 2.572, 9.524], [1.365, 6.654, 7.8], [8.922, 6.267, 8.23], [10.494, 5.87, 10.361], [2.313, 7.922, 10.085], [2.509, 8.99, 6.177], [9.278, 8.316, 15.218], [2.26, 10.498, 5.652], [3.608, 0.264, 11.372], [4.19, 7.248, 8.448], [8.236, 1.189, 9.354], [9.948, 6.637, 5.884], [6.011, 10.142, 7.818], [7.526, 5.428, 6.19], [3.854, 7.417, 10.017], [5.747, 3.474, 6.592], [6.093, 7.72, 18.616], [4.978, 2.168, 7.131], [0.786, 6.153, 12.893], [0.247, 3.703, 12.187], [4.911, 2.234, 8.774], [9.001, 5.64, 6.739], [8.363, 5.676, 14.839], [5.216, 6.1, 6.552], [1.629, 1.094, 8.076], [1.191, 2.441, 11.906], [0.963, 3.523, 8.239], [7.809, 6.653, 11.818], [9.574, 6.935, 9.527], [8.098, 7.297, 14.714], [2.99, 1.101, 12.624], [0.54, 3.103, 16.108], [3.853, 5.993, 10.755], [6.348, 6.067, 11.56], [2.802, 2.7, 12.16], [6.573, 4.87, 8.645], [2.074, 9.091, 7.73], [7.161, 2.202, 12.596], [7.835, 7.593, 13.102], [1.291, 0.946, 12.655], [3.591, 0.841, 14.076], [7.533, 0.724, 12.102], [6.244, 4.941, 7.038], [4.938, 7.596, 7.08], [1.471, 7.997, 8.725], [6.199, 8.6, 7.352], [1.042, 6.544, 6.201], [1.518, 5.007, 5.917], [0.704, 3.779, 6.636], [10.05, 8.772, 20.41], [2.603, 1.835, 19.62], [6.53, 6.221, 22.68], [10.03, 3.698, 22.49], [6.656, 3.648, 20.25], [8.28, 5.106, 22.972], [8.276, 8.985, 24.426], [8.321, 10.24, 20.799], [6.53, 3.697, 22.488], [8.402, 4.827, 20.668], [3.03, 6.221, 22.681], [10.117, 2.014, 19.099], [4.779, 5.107, 22.972], [1.278, -0.142, 22.958], [8.283, 6.546, 24.492], [4.961, 2.481, 20.146], [10.029, 0.978, 22.672], [1.265, 10.11, 20.822], [3.258, 7.324, 18.75], [8.32, 0.181, 17.088], [3.604, 4.552, 18.551], [4.777, 8.986, 24.43], [4.78, 6.545, 24.495], [1.226, 4.377, 20.583], [6.527, 8.949, 22.476], [4.778, 3.732, 24.441], [10.03, 6.224, 22.67], [4.777, 1.29, 24.486], [10.03, 8.952, 22.474], [6.53, 7.696, 24.062], [4.852, 6.304, 19.268], [4.658, 10.109, 20.876], [3.03, 8.947, 22.476], [5.16, 3.448, 17.319], [9.836, 3.452, 20.514], [8.142, 2.32, 20.688], [6.397, 10.36, 19.011], [1.278, 5.106, 22.971], [10.03, 7.694, 24.057], [1.28, 3.732, 24.443], [1.279, 1.29, 24.488], [4.781, 7.595, 20.814], [3.03, 7.695, 24.063], [3.029, 0.973, 22.67], [3.781, 3.524, 15.844], [4.504, 0.749, 19.238], [10.03, 2.44, 24.07], [6.529, 2.439, 24.068], [1.593, 0.201, 16.529], [1.231, 0.687, 18.521], [8.278, 3.732, 24.444], [8.245, -0.061, 13.296], [3.028, 3.697, 22.487], [1.12, 7.556, 20.196], [1.415, 2.681, 14.787], [4.778, 10.357, 22.956], [1.275, 6.545, 24.492], [6.529, 0.973, 22.674], [8.225, 0.953, 19.016], [3.134, 3.611, 20.289], [8.279, 1.29, 24.49], [2.876, 8.621, 20.346], [10.144, 9.827, 18.699], [6.239, 4.872, 18.545], [8.281, 7.856, 20.079], [1.278, 8.985, 24.428], [2.908, 1.66, 15.846], [8.279, -0.14, 22.957], [2.539, 6.604, 15.935], [6.5, 3.783, 15.936], [6.489, 8.796, 20.366], [3.029, 2.439, 24.066], [4.444, 1.484, 17.283], [9.528, 2.56, 16.021], [4.784, 8.483, 10.775], [8.74, 5.327, 12.105], [7.023, 2.545, 18.439], [4.834, 4.897, 20.862], [1.487, 2.515, 17.313], [1.393, 6.227, 17.858], [9.52, 0.22, 15.239], [6.864, 4.061, 13.746], [8.471, 4.631, 16.985], [9.528, 6.438, 17.823], [2.418, 5.129, 14.428], [8.142, 8.278, 17.544], [6.842, 7.594, 15.677], [0.045, 8.944, 12.154], [4.31, 8.67, 16.253], [2.98, 9.952, 18.782]]}, "run_times": ["melt and quench of 2 cells with the learned potential PET-MAD, 64 runs (162 atoms): 1,971 to 5,144 s each on 4 vCPUs (AMD EPYC, Intel Xeon).", "r²SCAN relaxation, 126 runs (162 atoms): 99 to 1,410 s each on 16 vCPUs (AMD EPYC, Intel Xeon).", "HSE06 single point, 4 runs (162 atoms): 381 to 1,614 s each on 16 vCPUs (AMD EPYC, Intel Xeon)."]}